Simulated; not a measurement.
{"formula": "LiTlZnBr4", "space_group": "P2_1/m", "property": "refractive index and optical absorption", "method": {"name": "r²SCAN with spin–orbit coupling, by independent particles, with the shift that would give HSE06's gap without the coupling, and without excitons, local fields or phonons", "program": "dft", "known_error": "In our tests it missed 15 measured gaps of compounds of Tl, Pb or Bi by 0.4 eV on average, mostly too low, and eight refractive indices were 4% too high."}, "notes": ["Each transition is smeared by 0.1 eV, which limits how well an onset is placed.", "In our tests on five halides of Tl or Pb, HSE06's gap with the coupling was 0.4 to 1.0 eV narrower than the measured one.", "The remaining notes are on the crystal's structure and ground state.", "Without spin–orbit coupling, the gap in r²SCAN+rVV10 of a halide of Tl or Pb is typically about 10% too narrow.", "With spin–orbit coupling a gap in r²SCAN+rVV10 is usually too narrow, so it needn't be nearer the real one than the gap without."], "structure": {"cell": {"a": 6.4, "b": 7.384, "c": 8.751, "beta": 105.23}, "sites": [["Li", "2e", 0.2048, 0.25, 0.3532], ["Tl", "2e", 0.2875, 0.25, 0.932], ["Zn", "2e", 0.6982, 0.25, 0.3271], ["Br", "2e", 0.8697, 0.25, 0.1075], ["Br", "2e", 0.9912, 0.25, 0.5592], ["Br", "4f", 0.446, 0.0007, 0.2781]], "relaxed_in": "r²SCAN+rVV10", "starting_structure": "a calculated one from the Alexandria database"}, "values": {"refractive_index_at_long_wavelengths": 1.95, "electronic_permittivity": 3.82, "refractive_index_at_589_nm": 2.01, "refractive_index_at_589_nm_by_polarisation": {"along b": 1.97, "at 5° from a": 2.01, "nearly perpendicular to the ab plane": 2.06}, "birefringence_at_long_wavelengths": 0.08, "birefringence_at_589_nm": 0.094, "abbe_number": 23, "onset_of_direct_absorption_at_1_per_μm_eV": 4.51, "onset_above_band_gap_eV": 0.19, "onset_of_direct_absorption_at_10_per_μm_eV": 4.74, "direct_absorption_at_589_nm_per_μm": 0, "efficiency_of_an_ideal_solar_cell_0.5_μm_thick_by_direct_absorption_percent": 0.0}, "ground_state": {"method": "r²SCAN+rVV10", "program": "dft", "energy_above_hull_meV_per_atom": 34, "magnetic_order": "none"}, "notes_on_the_results": {"notes": ["Every transition is moved up by 0.68 eV, which without the coupling would make the least direct gap 4.77 eV, as in HSE06. The coupling narrows r²SCAN's least direct gap by 0.28 eV, to 3.81 eV, which the shift makes 4.49 eV. It narrows r²SCAN's band gap by 0.35 eV, and the same change turns the 4.67 eV in HSE06 into 4.32 eV.", "Some polarisation reaches 1 per μm at 4.49 eV, and at 4.60 eV all of them do, a spread of 0.11 eV. The first polarisation lies along b and the last nearly perpendicular to the bc plane, 90° apart.", "Up to 11 eV, the mean ε₂, smoothed by 0.1 eV, has peaks of 4.8 at 6.7 eV and 4.4 at 10.1 eV.", "Without the coupling, by the same functional and shift, absorption would reach 1 per μm at 4.84 eV, which is 0.17 eV above its band gap of 4.67 eV; the spread between polarisations would be 0.35 eV; the index at 589 nm would be 1.99; the Abbe number would be 24.9; a film's efficiency would be 0.0%."]}, "run_times": {"this_property": ["r²SCAN single point (14 atoms, 24 k-points): 9 s on 4 vCPUs (Intel Xeon).", "r²SCAN single point (14 atoms, 120 k-points): 8 s on 16 vCPUs (Intel Xeon).", "r²SCAN single point with band energies, 3 runs (14 atoms, 24 k-points): from 5 s (bands at 43 k-points) to 12 s (bands at 85 k-points) on 16 vCPUs, summing to 28 s.", "r²SCAN single point with band energies (14 atoms, 24 k-points, bands at 17 k-points): 13 s on 4 vCPUs (Intel Xeon).", "HSE06 single point with band energies (14 atoms, 18 k-points, bands at 10 k-points): 20 s on 16 vCPUs (Intel Xeon).", "r²SCAN+SOC single point with band energies (14 atoms, 24 k-points, with a search for the band edges over many further k-points): 7 s on 16 vCPUs (AMD EPYC).", "r²SCAN+SOC single point with independent-particle optics (14 atoms, 90 k-points, 720-point k-mesh for the optics, 254 bands): 9.4 min on 16 vCPUs (Intel Xeon).", "r²SCAN single point with independent-particle optics (14 atoms, 90 k-points, 720-point k-mesh for the optics, 127 bands): 73 s on 16 vCPUs (Intel Xeon).", "r²SCAN single point with independent-particle optics (14 atoms, 48 k-points, 24-point k-mesh for the optics, 127 bands, k·p interpolation between the k-points): 1.9 min on 4 vCPUs (Intel Xeon).", "Together these used 3.3 vCPU-hours."]}}